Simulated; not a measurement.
{"formula": "VBr2", "space_group": "P-3m1", "property": "electronic permittivity and Born charges", "method": {"name": "HSE06 perturbation theory, with the ions held, on the structure from r²SCAN+U+rVV10 (U = 1 eV on V), in its magnetic order and averaged over that order's domains", "program": "dft", "known_error": "In our tests of HSE06 on 15 magnetic insulators, beside four in which it gave no value or didn't finish, the electronic permittivity was typically 6% from the measured one, and no crystal's mean error was much over 10%, except in two compounds of Eu, whose values were 20 and 51% too high, but no tested crystal was made of layers or chains."}, "notes": ["The indices and the reflectance, at normal incidence, hold well below the gap and above the vibrations, and the polarisability is by Clausius and Mossotti's relation. A single permittivity is a mean over directions, and the single index and the reflectance follow from the mean electronic permittivity. The principal indices are listed lowest first, and the birefringence is their spread.", "Tensors have x along a and y in the plane of a and b, and a Born tensor is that of the atom at its site's listed position, with a row for each direction of the field.", "The structure's stability wasn't tested in HSE06.", "The remaining notes are on the crystal's structure and ground state.", "A non-collinear magnetic order, of which none was calculated, may be lower.", "In our tests on five chlorides and bromides, the gap in r²SCAN with a U was up to 1.5 eV too narrow.", "r²SCAN+U+rVV10 can choose the wrong magnetic order, or give one to a crystal that really has none."], "caution": "Some of these results are doubtful; see the notes after them.", "structure": {"cell": {"a": 3.775, "c": 6.22}, "sites": [["V", "1a", 0, 0, 0], ["Br", "2d", "1/3", "2/3", 0.2415]], "relaxed_in": "r²SCAN+U+rVV10 (U = 1 eV on V)", "starting_structure": "a calculated one from the Materials Project"}, "values": {"electronic_permittivity": 3.79, "refractive_index": 1.95, "principal_refractive_indices": [1.817, 2.008, 2.008], "birefringence": 0.192, "reflectance_below_the_gap": 0.103, "electronic_polarisability_Å3_per_formula_unit": 8.83, "electronic_permittivity_tensor": [[4.03, 0, 0], [0, 4.03, 0], [0, 0, 3.3]], "born_charges_e": [{"site": "V", "mean": 1.65, "tensor": [[1.96, 0, 0], [0, 1.96, 0], [0, 0, 1.04]]}, {"site": "Br", "mean": -0.83, "tensor": [[-0.98, 0, 0], [0, -0.98, 0], [0, 0, -0.52]]}]}, "ground_state": {"method": "r²SCAN+U+rVV10", "program": "dft", "energy_above_hull_meV_per_atom": 0, "magnetic_order": "antiferromagnetic"}, "notes_on_the_results": {"notes": ["Those differ slightly, which adds to the error of any difference between the runs, and can by itself fail a check.", "The field's k-mesh was a little too coarse. So HSE06's response is corrected by half of the change that PBEsol+U shows from that mesh to a converged one, since HSE06's electronic permittivity changed by about that share in our tests. Uncorrected, the mean electronic permittivity is 3.73.", "The remaining notes are on the crystal's structure and ground state.", "In its magnetic order, a distortion strains the crystal by up to 0.5% and shifts atoms by up to 0.03 Å, which is averaged out in the structure that is given."]}, "run_times": {"this_property": ["HSE06 single point (12 atoms, 9 k-points, spin-polarised): 16 s on 16 vCPUs (AMD EPYC).", "HSE06 DFPT permittivity and Born charges with their ground state (12 atoms, 9 k-points, spin-polarised): 14 min on 16 vCPUs (AMD EPYC).", "PBEsol+U single point, 2 runs (12 atoms, spin-polarised): 9 s (30 k-points) and 20 s (120 k-points) on 4 vCPUs (AMD EPYC).", "PBEsol+U single point with band energies, 3 runs (12 atoms, 120 k-points, spin-polarised): from 8 s (bands at 31 k-points) to 15 s (bands at 78 k-points) on 16 vCPUs (AMD EPYC), summing to 32 s.", "PBEsol+U DFPT permittivity and Born charges with their ground state (12 atoms, 9 k-points, spin-polarised): 53 s on 4 vCPUs (AMD EPYC).", "PBEsol+U DFPT permittivity and Born charges with their ground state (12 atoms, 50 k-points, further k-points of its own for the field's response, spin-polarised): 22 s on 16 vCPUs (AMD EPYC).", "Together these used 4.2 vCPU-hours."]}}